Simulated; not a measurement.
{"formula": "TaP", "space_group": "I4_1md", "property": "orbital make-up of the electronic states", "method": {"name": "r²SCAN, with Löwdin's projections of the states", "program": "our DFT code", "known_error": "In our tests on 61 crystals, our DFT code and VASP agreed within 0.05 eV on a centre and 1 point on a share nine times in ten, but another choice of orbitals often changes a share by 10 to 60% of itself, and typically moves a centre by 0.1 eV, or by 0.3 for an early metal's d and 0.7 for a metal's p."}, "notes": ["Our DFT code projects the states on free atoms' orbitals, made orthogonal by Löwdin's method, and our own script averages over energy, so counts and shares are approximate.", "A shell's centre is the mean energy of the middle 80% of its filled states, over all its element's atoms, and its marks are the means around their 10% and 90% points. Its count includes its share of the bonds, so a formally empty shell has one too.", "Energies are from the Fermi level, and states are counted down to −17 eV. A shell may have gaps between its marks, so its centre is a mean and needn't be a level. Weight in a distant band can pull a mark far out, and the centre too.", "Densities of states are of both spins, and are converged to about 5%, except beside narrow peaks and in dips. Those at the Fermi level are averaged over about 0.1 eV, so beside a steep edge they take in its tail.", "The rest of the states lies in shells that aren't named, such as most elements' outer s, or in no orbital, as between the atoms. Most metals' empty p shells aren't projected on, so their neighbours' counts and shares take in part of that weight.", "These states are calculated without spin–orbit coupling, which would split Ta 5d."], "caution": "The crystal's structure or ground state is in some doubt; see the notes after the results.", "values": {"filled_shells": {"Ta 5d": {"electrons_per_atom": 4.2, "centre_eV": -3.21, "lower_mark_eV": null, "upper_mark_eV": -0.9}, "P 3p": {"electrons_per_atom": 3.6, "centre_eV": -4.41, "lower_mark_eV": -6.8, "upper_mark_eV": -2.2}}, "states_at_the_fermi_level_per_eV_per_atom": 0.038, "mean_states_per_eV_per_atom_in_ranges_from_the_fermi_level": {"−1.5 to 0 eV": 0.5, "−0.3 to 0 eV": 0.064, "0 to 0.3 eV": 0.11, "0 to 1.5 eV": 0.33}, "shares_at_the_fermi_level_percent": {"Ta 5d": 86, "P 3p": 9, "the rest": 4}, "states_at_the_fermi_level_per_eV_per_atom_of_its_element": {"Ta 5d": 0.066, "P 3p": 0.007}}, "structure": {"cell": {"a": 3.324, "c": 11.391}, "sites": [["Ta", "4a", 0, 0, 0], ["P", "4a", 0, 0, 0.4168]], "relaxed_in": "r²SCAN", "starting_structure": "a calculated one from the Materials Project"}, "ground_state": {"method": "r²SCAN", "program": "our DFT code", "energy_above_hull_meV_per_atom": 0, "magnetic_order": "none"}, "notes_on_the_results": {"notes": ["Part of Ta 5d lies far down, among the s bands, which pull its lower mark down to −8.5 eV, so that isn't given as a value.", "Within 1.5 eV of the Fermi level the density of states, per eV and atom and averaged over about 0.1 eV, is highest (0.97) at −1.40 eV. It stays above half of that from −1.88 to −0.68 eV. Within 1.5 eV of the Fermi level it is lowest (0.027) at −0.05 eV.", "The remaining notes are on the crystal's structure and ground state.", "The ground state's bands, in r²SCAN, touch or overlap only slightly, and that functional can close a real gap."]}, "run_times": {"this_property": ["Our DFT code, r²SCAN single point with density of states (4 atoms, 11×11×11 k-mesh, 21×21×21 k-mesh for the density of states): 54 s on 4 vCPUs (Intel Xeon)."]}}